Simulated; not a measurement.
{"material": "Y₃Si₅ on InGaP₂(110)", "family": "semiconductors under one contact", "design": {"semiconductor": "InGaP2", "face": "(110)", "contact": "Y3Si5"}, "name": "Y₃Si₅ on InGaP₂(110)", "semiconductor": "InGaP2", "semiconductor_face": "(110)", "contact": "Y3Si5", "contact_structure": "AlB₂ type with ordered vacancies", "contact_space_group": "P-62m", "spin": "none, so any magnetic order is left out", "terminating_element": null, "segregated_element": null, "method": "Periodic cells of alternating semiconductor and contact, each with two interfaces and its own orientation of the contact, which takes the strain. The learned potential PET-MAD chose each cell's endings and arrangement. Our DFT code then relaxed all but the semiconductor's middle in r²SCAN (PAW, 480 eV). A barrier joins r²SCAN's Fermi level to the bulk's HSE06 band edges through the electrostatic potential in that middle, with spin–orbit coupling in the valence edge. It and the interface energy are means of the cell's two interfaces. The interface energy is against the bulk semiconductor and the strained contact, whose strain energy is the learned potential's, at the chemical potentials given, which are in the middle of any range that is left free, and against the pure element for any added atoms. That with no reservoir has each cell at the potentials that favour it least, of those that the two crystals allow with the difference between the two mixed elements held as given. A relaxation has settled once its forces are under 0.12 eV/Å and the next step promises under 0.03 eV, or once they are under 0.35 eV/Å and two steps have gained under 0.03 eV.", "check_against_measurements": {"summary": "The calculated electron barriers were compared with 84 published values, for cleanly laid metals and a few silicides on 16 semiconductors, and their difference between two semiconductors under one contact was 0.42 eV off (root mean square), or 0.38 eV without two partly finished cases. Diamond, SiC, GaN and ZnO were then set aside, as their barriers had been 0.6 to 1.2 eV off in separate checks of changing the contact, and on the other eleven it was 0.30 eV off, against 0.58 eV for predicting none, with barriers that were 0.16 eV too low on average, and nearly 0.4 eV on ZnS, ZnTe and CdTe. The difference between two contacts on one III–V crystal was worse than predicting none, and so was that between two nitrides or other such compounds on Si or Ge. On Ge, counting a later comparison, six of the seven contacts that were calculated under 0.35 eV measure 0.49 to 0.60. The ordered alloys, InAs, GaSb, AlSb, AlP, BP, BAs, BeTe, CdSe, the polar faces of CdS, compound contacts on any of these but Si and Ge, hole barriers, interface energies and the effect of changing the face are unchecked.", "properties": {"electron barrier": {"bar": "missed, with an error in a change of 0.42 eV, against a bar of 0.40 and 1.50 for predicting no change, once two partly finished cases are counted", "least_change_taken_as_resolved": "0.45 eV"}}, "failed": {"a barrier's change between two contacts on one III–V crystal": "an error in a change of 0.22 eV, against a bar of 0.40 and 0.17 for predicting no change", "a barrier's change between two nitrides or other such compounds on Si or Ge": "an error in a change of 0.36 eV, against a bar of 0.40 and 0.26 for predicting no change"}}, "notes": ["every interface is clean and at 0 K; the search lets the outer 3 to 4 Å of each crystal mix, which for a reactive metal can take up most or all of the contact, as that may be only 11 Å thick", "the search is short and can miss the lowest arrangement, and the barriers have no image lowering or band bending", "the k-mesh is shifted to leave out the zone's centre, so states at a band's very edge aren't sampled; a negative barrier means that the Fermi level lies in the band, and its size is rough", "VASP supplied the band edges' small steps from the k-mesh to the true extrema, and the spin–orbit shift", "the two mixed elements' chemical potentials differ as the energies of formation of InP and GaP do, or as nearly as the contact allows", "InGaP₂ is an ordered crystal, which stands for the alloy with equal parts"], "caution": "Some of these results are doubtful; see the notes after them.", "electron_barrier_eV": 0.5, "hole_barrier_eV": 1.23, "hse06_band_gap_eV": 1.73, "interface_energy_J_per_m2": -0.18, "interface_energy_with_no_reservoir_J_per_m2": 0.52, "values_are": "means over the cells", "cells_without_a_result": 0, "barrier_standard_error_eV": 0.14, "barrier_standard_error_is": "from the 0.14 eV by which such a contact's cells usually scatter", "chemical_potentials_against_the_elements_eV": {"In": -0.35, "Ga": -0.64, "P": -0.35, "Y": -0.96, "Si": -0.58}, "cells": [{"contact_face": "(11-20)", "contact_strains_percent": [-0.6, -3.9], "area_angstrom2": 91.5, "formula": "Ga25In28P54Si40Y32", "electron_barrier_eV": 0.5, "hole_barrier_eV": 1.23, "interface_energy_J_per_m2": -0.18, "rough_electron_barriers_at_the_semiconductors_upper_and_lower_faces_from_the_field_in_its_middle_eV": [0.44, 0.57], "k_mesh": [4, 2, 1], "largest_force_eV_per_angstrom": 0.078, "relaxation_settled": true, "thickest_mixed_layer_angstrom": 0.1, "contact_atoms": 72, "contact_atoms_over_3.6_angstrom_from_the_semiconductors": 50, "structure_from_the_learned_potential": {"lattice_angstrom": [[8.004, 0.0, 0.0], [0.0, 11.427, 0.0], [-0.022, 1.286, 42.981]], "species": ["Si", "Si", "Si", "Si", "Si", "Si", "Si", "Si", "Si", "Si", "Y", "Y", "Y", "Y", "Y", "Y", "In", "Y", "Y", "In", "In", "In", "P", "P", "P", "P", "P", "P", "P", "P", "Ga", "Ga", "Ga", "Ga", "In", "In", "In", "In", "P", "P", "P", "P", "Ga", "P", "Ga", "P", "Ga", "P", "Ga", "P", "P", "In", "P", "In", "P", "In", "P", "In", "Ga", "P", "Ga", "P", "Ga", "P", "Ga", "P", "P", "In", "P", "In", "P", "In", "P", "In", "Ga", "P", "Ga", "P", "Ga", "P", "Ga", "P", "P", "In", "P", "In", "P", "In", "P", "In", "Ga", "P", "Ga", "P", "Ga", "P", "Ga", "P", "P", "P", "P", "P", "In", "In", "In", "In", "Ga", "Ga", "Ga", "Ga", "P", "P", "P", "P", "In", "In", "P", "P", "P", "P", "Ga", "In", "In", "P", "P", "Y", "Y", "Y", "Y", "Y", "Y", "Si", "Si", "Si", "Si", "Si", "Si", "Si", "Si", "Si", "Si", "Y", "Y", "Y", "Y", "Y", "Y", "Si", "Si", "Si", "Si", "Si", "Si", "Si", "Si", "Si", "Si", "Y", "Y", "Y", "Y", "Y", "Y", "Si", "Si", "Si", "Si", "Si", "Si", "Si", "Si", "Si", "Si", "Y", "Y", "Y", "Y", "Y", "Y"], "cartesian_positions_angstrom": [[2.013, 2.204, -16.979], [6.014, 2.189, -16.93], [6.016, 9.862, -16.864], [2.015, 9.698, -16.795], [2.017, 6.251, -16.758], [6.018, 7.72, -15.977], [6.016, 4.231, -15.733], [2.014, 4.17, -15.655], [2.013, 11.703, -15.45], [6.013, 0.291, -15.367], [4.04, 9.648, -14.732], [7.993, 9.651, -14.733], [4.026, 2.314, -14.695], [8.004, 2.314, -14.696], [4.045, 6.016, -14.61], [7.99, 6.015, -14.611], [2.011, 7.96, -12.509], [2.011, 11.511, -12.48], [6.013, 11.521, -12.452], [6.01, 7.932, -12.389], [6.011, 3.19, -12.335], [2.009, 3.169, -12.307], [4.004, 4.721, -12.12], [0.012, 4.722, -12.12], [4.011, 9.817, -11.816], [0.009, 9.815, -11.816], [2.008, 7.033, -10.092], [2.01, 1.371, -10.074], [6.013, 1.375, -10.063], [6.01, 7.009, -10.006], [4.003, 5.73, -9.975], [0.012, 5.73, -9.975], [0.007, 11.402, -9.887], [4.012, 11.403, -9.887], [2.006, 8.534, -8.062], [6.008, 8.554, -8.031], [2.006, 2.868, -7.989], [6.008, 2.877, -7.987], [0.01, 4.402, -8.008], [4.003, 4.401, -8.008], [0.012, 10.093, -7.952], [4.001, 10.093, -7.952], [8.004, 0.0, -6.003], [6.003, 7.021, -6.003], [8.004, 5.714, -6.003], [6.003, 1.308, -6.003], [4.002, 0.0, -6.003], [2.001, 7.021, -6.003], [4.002, 5.714, -6.003], [2.001, 1.308, -6.003], [8.004, 10.119, -4.002], [6.003, 8.57, -4.002], [8.004, 4.406, -4.002], [6.003, 2.857, -4.002], [4.002, 10.119, -4.002], [2.001, 8.57, -4.002], [4.002, 4.406, -4.002], [2.001, 2.857, -4.002], [8.004, 0.0, -2.001], [6.003, 7.021, -2.001], [8.004, 5.714, -2.001], [6.003, 1.308, -2.001], [4.002, 0.0, -2.001], [2.001, 7.021, -2.001], [4.002, 5.714, -2.001], [2.001, 1.308, -2.001], [8.004, 10.119, 0.0], [6.003, 8.57, 0.0], [8.004, 4.406, 0.0], [6.003, 2.857, 0.0], [4.002, 10.119, 0.0], [2.001, 8.57, 0.0], [4.002, 4.406, 0.0], [2.001, 2.857, 0.0], [8.004, 0.0, 2.001], [6.003, 7.021, 2.001], [8.004, 5.714, 2.001], [6.003, 1.308, 2.001], [4.002, 0.0, 2.001], [2.001, 7.021, 2.001], [4.002, 5.714, 2.001], [2.001, 1.308, 2.001], [8.004, 10.119, 4.002], [6.003, 8.57, 4.002], [8.004, 4.406, 4.002], [6.003, 2.857, 4.002], [4.002, 10.119, 4.002], [2.001, 8.57, 4.002], [4.002, 4.406, 4.002], [2.001, 2.857, 4.002], [8.004, 0.0, 6.003], [6.003, 7.021, 6.003], [8.004, 5.714, 6.003], [6.003, 1.308, 6.003], [4.002, 0.0, 6.003], [2.001, 7.021, 6.003], [4.002, 5.714, 6.003], [2.001, 1.308, 6.003], [0.001, 10.135, 7.992], [3.994, 10.135, 7.992], [7.988, 4.393, 8.015], [4.011, 4.394, 8.016], [5.999, 8.598, 7.977], [1.998, 2.864, 7.994], [5.999, 2.838, 8.0], [1.997, 8.58, 8.004], [7.987, 5.776, 9.959], [4.001, 5.776, 9.96], [7.914, 11.356, 10.017], [4.076, 11.356, 10.018], [5.995, 7.081, 9.972], [1.993, 7.036, 9.975], [5.996, 1.329, 10.047], [1.994, 1.262, 10.132], [1.993, 3.192, 11.877], [5.996, 3.015, 11.926], [7.951, 4.7, 12.101], [4.041, 4.699, 12.102], [0.016, 10.061, 12.074], [3.968, 10.055, 12.075], [1.997, 11.384, 12.288], [1.992, 8.16, 12.265], [6.003, 8.171, 12.303], [1.991, 1.622, 14.074], [5.993, 1.684, 14.131], [4.002, 3.528, 14.684], [7.986, 3.528, 14.684], [3.982, 7.262, 14.701], [0.004, 7.26, 14.705], [7.942, 11.222, 14.742], [4.047, 11.223, 14.742], [1.993, 9.265, 15.67], [5.995, 9.238, 15.709], [1.99, 5.368, 15.776], [5.992, 5.368, 15.787], [1.996, 3.218, 16.84], [5.997, 3.202, 16.854], [1.993, 11.267, 16.986], [5.996, 11.247, 17.015], [1.994, 7.326, 17.055], [5.996, 7.314, 17.074], [8.002, 9.255, 18.017], [3.988, 9.256, 18.017], [7.996, 1.551, 18.245], [3.994, 1.551, 18.245], [8.003, 5.425, 18.117], [3.987, 5.426, 18.117], [1.991, 3.535, 19.205], [5.993, 3.541, 19.209], [1.992, 7.689, 19.464], [5.994, 7.725, 19.475], [1.994, 10.852, 19.41], [5.996, 10.836, 19.422], [1.992, 5.507, 20.434], [5.995, 5.518, 20.4], [1.994, 1.561, 20.457], [5.996, 1.558, 20.465], [7.991, 3.543, 21.474], [3.999, 3.543, 21.474], [7.987, 7.269, 21.616], [4.002, 7.269, 21.614], [8.002, 11.188, 21.59], [3.99, 11.188, 21.59], [1.992, 9.223, 22.414], [5.994, 9.219, 22.422], [1.993, 1.923, 22.84], [5.995, 1.944, 22.861], [1.994, 5.139, 22.852], [5.995, 5.237, 22.788], [1.993, 11.168, 23.807], [5.995, 11.185, 23.761], [1.992, 7.309, 23.828], [5.994, 7.336, 23.918], [7.984, 9.251, 24.856], [4.008, 9.251, 24.855], [8.016, 1.594, 25.028], [3.974, 1.592, 25.029], [7.989, 5.446, 25.013], [4.001, 5.445, 25.012]]}, "structure_relaxed_in_r2scan": {"lattice_angstrom": [[8.004, 0.0, 0.0], [0.0, 11.427, 0.0], [-0.019, 1.346, 42.956]], "species": ["Si", "Si", "Si", "Si", "Si", "Si", "Si", "Si", "Si", "Si", "Y", "Y", "Y", "Y", "Y", "Y", "In", "Y", "Y", "In", "In", "In", "P", "P", "P", "P", "P", "P", "P", "P", "Ga", "Ga", "Ga", "Ga", "In", "In", "In", "In", "P", "P", "P", "P", "Ga", "P", "Ga", "P", "Ga", "P", "Ga", "P", "P", "In", "P", "In", "P", "In", "P", "In", "Ga", "P", "Ga", "P", "Ga", "P", "Ga", "P", "P", "In", "P", "In", "P", "In", "P", "In", "Ga", "P", "Ga", "P", "Ga", "P", "Ga", "P", "P", "In", "P", "In", "P", "In", "P", "In", "Ga", "P", "Ga", "P", "Ga", "P", "Ga", "P", "P", "P", "P", "P", "In", "In", "In", "In", "Ga", "Ga", "Ga", "Ga", "P", "P", "P", "P", "In", "In", "P", "P", "P", "P", "Ga", "In", "In", "P", "P", "Y", "Y", "Y", "Y", "Y", "Y", "Si", "Si", "Si", "Si", "Si", "Si", "Si", "Si", "Si", "Si", "Y", "Y", "Y", "Y", "Y", "Y", "Si", "Si", "Si", "Si", "Si", "Si", "Si", "Si", "Si", "Si", "Y", "Y", "Y", "Y", "Y", "Y", "Si", "Si", "Si", "Si", "Si", "Si", "Si", "Si", "Si", "Si", "Y", "Y", "Y", "Y", "Y", "Y"], "cartesian_positions_angstrom": [[2.01, 2.169, -17.048], [6.011, 2.16, -16.955], [6.012, 9.79, -16.835], [2.01, 9.679, -16.756], [2.011, 6.155, -16.744], [6.013, 7.715, -15.86], [6.012, 4.185, -15.744], [2.01, 4.091, -15.618], [2.01, 11.705, -15.515], [6.012, 0.27, -15.428], [4.031, 9.661, -14.695], [7.992, 9.662, -14.696], [4.021, 2.264, -14.719], [8.002, 2.265, -14.719], [4.042, 5.969, -14.641], [7.984, 5.968, -14.642], [2.009, 7.974, -12.508], [2.006, 11.518, -12.482], [6.009, 11.552, -12.444], [6.005, 8.001, -12.415], [6.01, 3.218, -12.393], [2.007, 3.155, -12.313], [3.987, 4.73, -12.111], [0.026, 4.731, -12.111], [4.013, 9.86, -11.804], [-0.0, 9.858, -11.805], [2.006, 7.036, -10.084], [2.005, 1.364, -10.047], [6.007, 1.37, -10.042], [6.007, 7.018, -10.021], [4.004, 5.738, -9.982], [0.007, 5.739, -9.983], [0.005, 11.42, -9.879], [4.005, 11.421, -9.879], [2.004, 8.541, -8.064], [6.006, 8.558, -8.042], [2.003, 2.876, -7.992], [6.006, 2.883, -7.993], [0.006, 4.409, -8.002], [4.001, 4.409, -8.002], [0.008, 10.093, -7.946], [4.0, 10.093, -7.946], [8.004, 0.0, -6.003], [6.003, 7.021, -6.003], [8.004, 5.714, -6.003], [6.003, 1.308, -6.003], [4.002, 0.0, -6.003], [2.001, 7.021, -6.003], [4.002, 5.714, -6.003], [2.001, 1.308, -6.003], [8.004, 10.119, -4.002], [6.003, 8.57, -4.002], [8.004, 4.406, -4.002], [6.003, 2.857, -4.002], [4.002, 10.119, -4.002], [2.001, 8.57, -4.002], [4.002, 4.406, -4.002], [2.001, 2.857, -4.002], [8.004, 0.0, -2.001], [6.003, 7.021, -2.001], [8.004, 5.714, -2.001], [6.003, 1.308, -2.001], [4.002, 0.0, -2.001], [2.001, 7.021, -2.001], [4.002, 5.714, -2.001], [2.001, 1.308, -2.001], [8.004, 10.119, 0.0], [6.003, 8.57, 0.0], [8.004, 4.406, 0.0], [6.003, 2.857, 0.0], [4.002, 10.119, 0.0], [2.001, 8.57, 0.0], [4.002, 4.406, 0.0], [2.001, 2.857, 0.0], [8.004, 0.0, 2.001], [6.003, 7.021, 2.001], [8.004, 5.714, 2.001], [6.003, 1.308, 2.001], [4.002, 0.0, 2.001], [2.001, 7.021, 2.001], [4.002, 5.714, 2.001], [2.001, 1.308, 2.001], [8.004, 10.119, 4.002], [6.003, 8.57, 4.002], [8.004, 4.406, 4.002], [6.003, 2.857, 4.002], [4.002, 10.119, 4.002], [2.001, 8.57, 4.002], [4.002, 4.406, 4.002], [2.001, 2.857, 4.002], [8.004, 0.0, 6.003], [6.003, 7.021, 6.003], [8.004, 5.714, 6.003], [6.003, 1.308, 6.003], [4.002, 0.0, 6.003], [2.001, 7.021, 6.003], [4.002, 5.714, 6.003], [2.001, 1.308, 6.003], [0.0, 10.126, 7.99], [3.994, 10.126, 7.99], [7.989, 4.384, 8.001], [4.01, 4.384, 8.001], [5.999, 8.59, 7.993], [1.998, 2.855, 8.01], [5.999, 2.826, 8.015], [1.997, 8.574, 8.016], [7.981, 5.756, 9.953], [4.011, 5.756, 9.953], [7.942, 11.343, 10.034], [4.051, 11.342, 10.036], [5.996, 7.069, 9.976], [1.994, 7.012, 9.966], [5.996, 1.298, 10.052], [1.994, 1.267, 10.115], [1.992, 3.187, 11.891], [5.994, 2.983, 11.945], [7.944, 4.666, 12.083], [4.044, 4.666, 12.083], [0.031, 10.028, 12.073], [3.954, 10.025, 12.074], [1.993, 11.368, 12.362], [1.99, 8.128, 12.27], [5.995, 8.181, 12.321], [1.991, 1.644, 14.097], [5.993, 1.667, 14.166], [4.004, 3.523, 14.693], [7.982, 3.523, 14.692], [3.98, 7.292, 14.76], [0.002, 7.291, 14.761], [7.943, 11.212, 14.754], [4.043, 11.212, 14.754], [1.99, 9.282, 15.722], [5.992, 9.254, 15.746], [1.991, 5.395, 15.758], [5.993, 5.4, 15.762], [1.99, 3.283, 16.854], [5.992, 3.31, 16.917], [1.991, 11.307, 16.981], [5.993, 11.286, 17.016], [1.991, 7.337, 17.044], [5.993, 7.326, 17.05], [8.003, 9.264, 18.041], [3.983, 9.264, 18.041], [7.993, 1.578, 18.236], [3.992, 1.578, 18.236], [8.002, 5.435, 18.136], [3.984, 5.435, 18.136], [1.991, 3.543, 19.217], [5.994, 3.546, 19.244], [1.99, 7.643, 19.437], [5.992, 7.671, 19.436], [1.99, 10.875, 19.394], [5.993, 10.835, 19.42], [1.99, 5.499, 20.452], [5.992, 5.524, 20.422], [1.99, 1.565, 20.434], [5.993, 1.546, 20.427], [7.985, 3.548, 21.469], [4.0, 3.548, 21.468], [7.99, 7.283, 21.618], [3.995, 7.283, 21.618], [7.999, 11.204, 21.598], [3.986, 11.204, 21.598], [1.99, 9.237, 22.43], [5.992, 9.21, 22.454], [1.99, 1.861, 22.806], [5.992, 1.831, 22.781], [1.991, 5.187, 22.844], [5.992, 5.321, 22.774], [1.99, 11.153, 23.82], [5.992, 11.153, 23.777], [1.991, 7.341, 23.827], [5.992, 7.362, 23.998], [7.988, 9.253, 24.864], [3.998, 9.253, 24.864], [7.995, 1.575, 25.033], [3.989, 1.575, 25.033], [8.005, 5.478, 24.989], [3.98, 5.478, 24.989]]}}], "notes_on_the_results": {"notes": ["a negative interface energy may mean that the two crystals gain by reacting, or may come from where a free chemical potential was put in its range. The barrier is that of the arrangements found, and another search could give a different one", "the search could add or remove atoms at the chemical potentials given, as if from a reservoir, and the interface energy includes what that gained; had the two crystals been their only source, with pure elements left over or the alloy's proportions shifted, the same cells would give 0.52 J/m², or less if those elements reacted in turn"]}, "run_times": ["structure search with the learned potential PET-MAD (179 atoms): 842 s on 16 vCPUs (AMD EPYC).", "r²SCAN relaxation in our DFT code (179 atoms): 273 s on 16 vCPUs (AMD EPYC).", "r²SCAN single point in our DFT code (179 atoms): 854 s on 16 vCPUs (AMD EPYC)."]}